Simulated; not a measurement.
{"formula": "Sr(SH)Br", "space_group": "P6_3mc", "property": "refractive index and optical absorption", "method": {"name": "r²SCAN+rVV10 by independent particles, moved to HSE06's gap, without excitons, local fields, phonons or spin–orbit coupling", "program": "dft", "known_error": "In our tests on 54 crystals with direct gaps over 1.2 eV, it missed the refractive index measured below the gap by 3% on average, while Abbe numbers were about a quarter too high, and absorption near the edge was often only half the measured."}, "notes": ["The remaining notes are on the crystal's structure and ground state.", "The gap in r²SCAN+rVV10 is typically 20 to 30% too narrow, by our tests."], "caution": "The crystal's structure or ground state is in some doubt; see the notes after the results.", "values": {"refractive_index_at_long_wavelengths": 1.79, "electronic_permittivity": 3.22, "refractive_index_at_589_nm": 1.83, "refractive_index_at_589_nm_by_polarisation": {"across c": 1.84, "along c": 1.81}, "birefringence_at_long_wavelengths": 0.022, "birefringence_at_589_nm": 0.027, "abbe_number": 32, "onset_of_direct_absorption_at_1_per_μm_eV": 5.2, "onset_above_band_gap_eV": 0.27, "onset_of_direct_absorption_at_10_per_μm_eV": 6.12, "direct_absorption_at_589_nm_per_μm": 0, "efficiency_of_an_ideal_solar_cell_0.5_μm_thick_by_direct_absorption_percent": 0.0}, "structure": {"cell": {"a": 4.869, "c": 10.087}, "sites": [["Sr", "2b", "1/3", "2/3", 0], ["H", "2a", 0, 0, 0.2164], ["S", "2a", 0, 0, 0.0837], ["Br", "2b", "1/3", "2/3", 0.3325]], "relaxed_in": "r²SCAN+rVV10", "starting_structure": "a calculated one, made by putting other elements into a structure from the Materials Project or the Crystallography Open Database and relaxing it with the learned potential PET-OMat"}, "ground_state": {"method": "r²SCAN+rVV10", "program": "dft", "energy_above_hull_meV_per_atom": 38, "magnetic_order": "none"}, "notes_on_the_results": {"notes": ["Every transition is moved up by 0.79 eV, which makes the least direct gap 5.11 eV, as in HSE06. The band gap in HSE06 is 4.93 eV, and without phonons nothing is absorbed between the two.", "The transition across r²SCAN+rVV10's least direct gap, at M, is forbidden or nearly so: its Kane energy 2|p|²/m is under 0.01 eV. The first transition at that point whose mean Kane energy is 1 eV or more lies 1.52 eV higher.", "Some polarisation reaches 1 per μm at 5.19 eV, and at 5.48 eV all of them do, a spread of 0.29 eV. By axis, it is first reached at 5.19 eV across c and 5.48 eV along c.", "Up to 12 eV, the mean ε₂, smoothed by 0.1 eV, has peaks of 5.7 at 7.5 eV, 5.3 at 9.2 eV and 2.8 at 11.5 eV.", "The onsets share the error of HSE06's gap. In our tests on crystals other than halides to which it gave 4 to 6 eV, HSE06 missed 14 measured band gaps by 0.4 eV on average, nearly always too narrow, and 28 edges of absorption by as much, either way.", "The remaining notes are on the crystal's structure and ground state.", "The crystal's relaxation moved far from the starting structure.", "The crystal's strongest bonds, judged by their lengths, formed layers before its relaxation, and now form a three-dimensional network."]}, "run_times": {"this_property": ["HSE06 single point with band energies (8 atoms, 32 k-points, bands at 3 k-points): 7 s on 16 vCPUs (AMD EPYC).", "r²SCAN+rVV10 single point with independent-particle optics (8 atoms, 108 k-points, 72 bands, k·p interpolation between the k-points): 15 s on 4 vCPUs (AMD EPYC).", "r²SCAN+rVV10 single point with independent-particle optics (8 atoms, 108 k-points, 1 k-point for the optics, 30 empty bands): 8 s on 4 vCPUs (AMD EPYC).", "Together these used 3.4 vCPU-minutes."]}}